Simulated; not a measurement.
{"formula": "EuTiN2", "space_group": "Pmmn", "property": "orbital make-up of the electronic states", "method": {"name": "r²SCAN, with Löwdin's projections of the states", "program": "our DFT code", "known_error": "In our tests on 61 crystals, our DFT code and VASP agreed within 0.05 eV on a centre and 1 point on a share nine times in ten, but another choice of orbitals often changes a share by 10 to 60% of itself, and typically moves a centre by 0.1 eV, or by 0.3 for an early metal's d and 0.7 for a metal's p."}, "notes": ["Our DFT code projects the states on free atoms' orbitals, made orthogonal by Löwdin's method, and our own script averages over energy, so counts and shares are approximate.", "A shell's centre is the mean energy of the middle 80% of its filled states, over all its element's atoms, and its marks are the means around their 10% and 90% points. Its count includes its share of the bonds, so a formally empty shell has one too.", "What a shell has below the lowest energy that is counted, as in the 2s bands of N, O and F, is left out, so its count can be short.", "Energies are from the Fermi level, and states are counted down to −12 eV. A shell may have gaps between its marks, so its centre is a mean and needn't be a level. Weight in a distant band can pull a mark far out, and the centre too.", "Densities of states are of both spins, and are converged to about 5%, except beside narrow peaks and in dips. Those at the Fermi level are averaged over about 0.1 eV, so beside a steep edge they take in its tail.", "The rest of the states lies in shells that aren't named, such as most elements' outer s, or in no orbital, as between the atoms. Most metals' empty p shells aren't projected on, so their neighbours' counts and shares take in part of that weight.", "The d shell of Eu is wide enough to take in part of the neighbours' states, so its weight in the filled states and at the Fermi level can be too high.", "These states are calculated without spin–orbit coupling, which would split Eu 4f.", "The remaining notes are on the crystal's structure and ground state.", "r²SCAN can make the volume of a compound of divalent Eu 5% too small.", "r²SCAN can choose the wrong magnetic order in a metal."], "caution": "The crystal's structure or ground state is in some doubt; see the notes after the results.", "structure": {"origin_choice": 2, "cell": {"a": 3.645, "b": 3.997, "c": 7.586}, "sites": [["Eu", "2a", 0.25, 0.25, 0.158], ["Ti", "2a", 0.25, 0.25, 0.5868], ["N", "2a", 0.25, 0.25, 0.833], ["N", "2b", 0.25, 0.75, 0.533]], "relaxed_in": "r²SCAN", "starting_structure": "a calculated one, made by putting other elements into a structure from the Materials Project or the Crystallography Open Database and relaxing it with the learned potential PET-OMat"}, "values": {"filled_shells": {"Eu 5d": {"electrons_per_atom": 1.1, "centre_eV": -3.5, "lower_mark_eV": -5.2, "upper_mark_eV": -1.4}, "Eu 4f": {"electrons_per_atom": 6.8, "centre_eV": -0.34, "lower_mark_eV": -0.5, "upper_mark_eV": -0.2}, "Ti 3d": {"electrons_per_atom": 2.3, "centre_eV": -4.39, "lower_mark_eV": -5.9, "upper_mark_eV": -2.1}, "N 2p": {"electrons_per_atom": 4.1, "centre_eV": -4.0, "lower_mark_eV": -5.8, "upper_mark_eV": -2.6}}, "states_at_the_fermi_level_per_eV_per_atom": 0.26, "mean_states_per_eV_per_atom_in_ranges_from_the_fermi_level": {"−1.5 to 0 eV": 1.17, "−0.3 to 0 eV": 2.41, "0 to 0.3 eV": 0.16, "0 to 1.5 eV": 0.4}, "shares_at_the_fermi_level_percent": {"Eu 4f": 79, "Ti 3d": 12, "N 2p": 4, "Eu 5d": 4, "the rest": 1}, "states_at_the_fermi_level_per_eV_per_atom_of_its_element": {"Eu 5d": 0.037, "Eu 4f": 0.81, "Ti 3d": 0.12, "N 2p": 0.022}}, "ground_state": {"method": "r²SCAN", "program": "our DFT code", "energy_above_hull_meV_per_atom": 0, "magnetic_order": "ferromagnetic"}, "notes_on_the_results": {"notes": ["Within 1.5 eV of the Fermi level the density of states, per eV and atom and averaged over about 0.1 eV, is highest (4.88) at −0.35 eV. It stays above half of that from −0.53 to −0.18 eV. Unaveraged, it is under 0.002, as in a gap or a very light band, from about −1.77 to −0.77 eV.", "The remaining notes are on the crystal's structure and ground state.", "r²SCAN puts europium's filled 4f states too high, which often closes a gap, and then makes its magnetic order unreliable. In that functional the crystal's electrons nearly fill whole bands, so the real one may well be a semiconductor."]}, "run_times": {"this_property": ["Our DFT code, r²SCAN single point with density of states (8 atoms, 450 k-points, 2,754-point k-mesh for the density of states, spin-polarised): 25 s on 16 vCPUs (AMD EPYC)."]}}